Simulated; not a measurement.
{"material": "amorphous Sc₀.₆Ti₀.₄O₁.₇ on SiGe", "family": "amorphous insulators on silicon, germanium and other cubic channels", "design": {"channel": "SiGe", "host": "Sc", "guest": "Ti", "share": 0.4, "nitrogen": 0}, "what": "one periodic stack of amorphous Sc₀.₆Ti₀.₄O₁.₇ and SiGe(001), with two interfaces", "formula": "Sc28Ti19Ge44O96Si44", "method": "A stack is periodic, with two abrupt interfaces on SiGe(001), and has no native oxide, interlayer, hydrogen or fixed charge. The insulator has just enough extra anions to take the electrons of the faces' cut bonds. The channel is an unstrained, ordered cell of eight atoms, and not a random alloy. The insulator was melted and quenched between the faces by the learned potential PET-MAD, with every mass set to 25 u, under restraints that keep the channel whole, its back bonds free of anions, the anions apart and the film unpolarised. Then r²SCAN relaxed it for up to about eight steps at one k-point, with the channel's inner planes held, and lined up the two sides by the potentials at their atoms. The insulator's edges are medians over 6 cells of the glass alone, which PET-MAD quenched and r²SCAN relaxed. They are from PBE0 with 1/ε∞ of exact exchange, in one snapshot of PET-MAD's zero-point and 300 K vibrations. The channel's edges are HSE06's at r²SCAN's lattice, with the valence edge raised as spin–orbit coupling raises r²SCAN's. The code is our DFT code, but for the channel's lattice and spin–orbit shift and the glass's ε∞, which are VASP's.", "check_against_measurements": {"summary": "This method failed its check, against internal photoemission from one group on 12 channels and photoemission from seven groups on silicon. Between channels, a change in the insulator's conduction edge over the channel's valence edge was 0.68 eV off (root mean square), where 0.5 was allowed and predicting no change gives 0.70. A change of insulator was 0.69 eV off for electrons, against 0.64, and 0.87 for holes, against 0.92. Without silica, both were about twice as far off as predicting no change. Against internal photoemission, the conduction edges of insulators other than silica lay 0.5 eV too low on silicon, on average, and 0.5 eV too high on germanium. Barriers for holes were 0.7 eV too high on average, and Al₂O₃'s and HfO₂'s on silicon 0.9 to 2.3 eV too high. Nine of the alloy channels weren't compared, SiGe among them. The channel's gap, which the barrier for electrons subtracts, is unchecked, as are the density, the permittivity and the bonds.", "properties": {}}, "caveats": ["The potential feels no long-range field, and it sets where the ions near the interface end up, and so the interface's dipole. Melting eight pairs again in r²SCAN moved their mean barriers by up to 0.7 eV, and the standard errors leave that out.", "A stack has a gap if r²SCAN gives it over 0.3 eV at its one k-point. The others are averaged in, and the mean is unsound if they are the majority.", "By our own rule, a cell is partly crystallised if its cations' strongest Bragg peak is over half a perfect crystal's. Glassy ones have 0.15 to 0.4 of it, and some lie between.", "The hybrid's gaps of these glasses can miss those of real films by about 2 eV either way. Silica's is 9.9 eV against a measured 8.9 (Afanas'ev and Stesmans, 2000)."], "this_stack": {"electron_barrier_ev": 1.039, "hole_barrier_ev": 3.314, "r2scan_gap_at_one_k_point_ev": 0.553}, "mean_of_all_stacks": {"electron_barrier_ev": 1.162, "hole_barrier_ev": 3.19, "percent_with_a_gap": 60.0}, "partly_crystallised": false, "strongest_bragg_peak_of_the_cations": 0.285, "mean_atom_of_the_channel_faces": {"bonds_to_insulator_anions": 2.0, "bonds_to_insulator_cations": 0.0, "bonds_along_the_face": 0.0, "share_with_under_four_bonds": 0.062}, "largest_force_left_ev_angstrom": 0.077, "quench_ps": 13.8, "structure_from_learned_potential": {"lattice_angstrom": [[11.106, 0.0, 0.0], [0.0, 11.106, 0.0], [0.0, 0.0, 32.723]], "sites_fractional": [["Si", 0.0465, 0.0103, 0.4225], ["Ge", 0.2436, 0.2295, 0.4226], ["Si", 0.978, 0.5085, 0.4275], ["Ge", 0.2531, 0.7541, 0.4305], ["Si", 0.4576, 0.9796, 0.4525], ["Ge", 0.7969, 0.2797, 0.417], ["Si", 0.5431, 0.5139, 0.4236], ["Ge", 0.7336, 0.7438, 0.4183], ["Si", 0.1209, 0.385, 0.3859], ["Ge", 0.4033, 0.1087, 0.3868], ["Si", 0.1427, 0.873, 0.3787], ["Ge", 0.3864, 0.6259, 0.3862], ["Si", 0.6347, 0.3764, 0.3788], ["Ge", 0.9037, 0.1218, 0.3805], ["Si", 0.608, 0.8898, 0.383], ["Ge", 0.8823, 0.6316, 0.378], ["Si", 0.012, 0.2579, 0.339], ["Ge", 0.2603, 0.0072, 0.3394], ["Si", 0.0098, 0.756, 0.3386], ["Ge", 0.252, 0.5041, 0.3425], ["Si", 0.5068, 0.2479, 0.3409], ["Ge", 0.7502, 0.003, 0.3417], ["Si", 0.5056, 0.7527, 0.3402], ["Ge", 0.7522, 0.5057, 0.3372], ["Si", 0.1223, 0.125, 0.297], ["Ge", 0.3778, 0.375, 0.297], ["Si", 0.1223, 0.625, 0.297], ["Ge", 0.3778, 0.875, 0.297], ["Si", 0.6223, 0.125, 0.297], ["Ge", 0.8778, 0.375, 0.297], ["Si", 0.6223, 0.625, 0.297], ["Ge", 0.8778, 0.875, 0.297], ["Si", 0.0027, 0.0, 0.2545], ["Ge", 0.2472, 0.25, 0.2545], ["Si", 0.0027, 0.5, 0.2545], ["Ge", 0.2472, 0.75, 0.2545], ["Si", 0.5027, 0.0, 0.2545], ["Ge", 0.7472, 0.25, 0.2545], ["Si", 0.5027, 0.5, 0.2545], ["Ge", 0.7472, 0.75, 0.2545], ["Si", 0.1223, 0.375, 0.2121], ["Ge", 0.3778, 0.125, 0.2121], ["Si", 0.1223, 0.875, 0.2121], ["Ge", 0.3778, 0.625, 0.2121], ["Si", 0.6223, 0.375, 0.2121], ["Ge", 0.8778, 0.125, 0.2121], ["Si", 0.6223, 0.875, 0.2121], ["Ge", 0.8778, 0.625, 0.2121], ["Si", 0.0027, 0.25, 0.1697], ["Ge", 0.2472, 0.0, 0.1697], ["Si", 0.0027, 0.75, 0.1697], ["Ge", 0.2472, 0.5, 0.1697], ["Si", 0.5027, 0.25, 0.1697], ["Ge", 0.7472, 0.0, 0.1697], ["Si", 0.5027, 0.75, 0.1697], ["Ge", 0.7472, 0.5, 0.1697], ["Si", 0.1223, 0.125, 0.1273], ["Ge", 0.3778, 0.375, 0.1273], ["Si", 0.1223, 0.625, 0.1273], ["Ge", 0.3778, 0.875, 0.1273], ["Si", 0.6223, 0.125, 0.1273], ["Ge", 0.8778, 0.375, 0.1273], ["Si", 0.6223, 0.625, 0.1273], ["Ge", 0.8778, 0.875, 0.1273], ["Si", 0.9967, 0.0085, 0.0842], ["Ge", 0.2501, 0.2444, 0.0833], ["Si", 0.0044, 0.4989, 0.0813], ["Ge", 0.2429, 0.7514, 0.084], ["Si", 0.5034, 0.9991, 0.0831], ["Ge", 0.7509, 0.2471, 0.083], ["Si", 0.5007, 0.5025, 0.0874], ["Ge", 0.7489, 0.7451, 0.0838], ["Si", 0.1294, 0.3697, 0.0394], ["Ge", 0.3761, 0.1149, 0.0379], ["Si", 0.107, 0.8753, 0.0437], ["Ge", 0.3828, 0.6284, 0.045], ["Si", 0.6148, 0.3743, 0.0465], ["Ge", 0.8819, 0.1311, 0.0355], ["Si", 0.6213, 0.8692, 0.0417], ["Ge", 0.8748, 0.6222, 0.0375], ["Si", 0.0414, 0.2285, 0.9931], ["Ge", 0.2276, 0.9919, 0.9958], ["Si", 0.9671, 0.7811, 0.9986], ["Ge", 0.2815, 0.4852, 0.0009], ["Si", 0.4844, 0.2692, 0.0018], ["Ge", 0.7532, 0.9829, 0.9965], ["Si", 0.5154, 0.7295, 0.9993], ["Ge", 0.7156, 0.5079, 0.9988], ["Ti", 0.5142, 0.1378, 0.6609], ["Ti", 0.1195, 0.4088, 0.8159], ["O", 0.4162, 0.6657, 0.8062], ["O", 0.7284, 0.3843, 0.7668], ["Sc", 0.8148, 0.5393, 0.6538], ["Ti", 0.4142, 0.2418, 0.5073], ["O", 0.2094, 0.7847, 0.7992], ["O", 0.2619, 0.2384, 0.8906], ["O", 0.1663, 0.2314, 0.6056], ["Sc", 0.595, 0.3787, 0.8331], ["O", 0.0817, 0.0919, 0.8907], ["O", 0.6383, 0.6199, 0.4338], ["O", 0.0739, 0.1197, 0.5319], ["O", 0.3008, 0.366, 0.719], ["O", 0.2527, 0.603, 0.7429], ["O", 0.4143, 0.2696, 0.6352], ["Ti", 0.3662, 0.5326, 0.7825], ["Sc", 0.957, 0.9722, 0.5604], ["Ti", 0.164, 0.2483, 0.7341], ["O", 0.9822, 0.9245, 0.4547], ["O", 0.7724, 0.6593, 0.7638], ["O", 0.1961, 0.6403, 0.5513], ["O", 0.1066, 0.8816, 0.5243], ["Sc", 0.5474, 0.4011, 0.9296], ["Sc", 0.4568, 0.8437, 0.9038], ["O", 0.3579, 0.877, 0.4462], ["Sc", 0.824, 0.1954, 0.648], ["Ti", 0.3292, 0.9345, 0.8077], ["O", 0.5494, 0.2152, 0.8001], ["O", 0.9393, 0.0722, 0.6735], ["O", 0.1543, 0.9384, 0.6749], ["O", 0.5614, 0.3012, 0.6931], ["O", 0.5916, 0.775, 0.8712], ["Ti", 0.3163, 0.3013, 0.5935], ["Ti", 0.0321, 0.2355, 0.5668], ["O", 0.6054, 0.6232, 0.9834], ["O", 0.8648, 0.8725, 0.9814], ["O", 0.0101, 0.1888, 0.7562], ["O", 0.2242, 0.5372, 0.8228], ["O", 0.4339, 0.5493, 0.6616], ["O", 0.6177, 0.5531, 0.8097], ["Ti", 0.85, 0.4298, 0.5707], ["Sc", 0.2829, 0.6619, 0.656], ["Ti", 0.669, 0.5406, 0.7573], ["Ti", 0.5304, 0.6396, 0.8536], ["O", 0.8043, 0.2318, 0.7088], ["O", 0.7884, 0.0369, 0.5296], ["O", 0.3849, 0.6705, 0.8849], ["O", 0.5081, 0.6055, 0.5287], ["Sc", 0.3578, 0.5762, 0.5616], ["O", 0.7935, 0.7776, 0.4672], ["O", 0.1461, 0.1046, 0.4435], ["Sc", 0.1006, 0.5232, 0.7145], ["Ti", 0.2129, 0.7726, 0.7421], ["O", 0.6338, 0.8337, 0.5648], ["O", 0.5792, 0.5054, 0.8819], ["O", 0.2487, 0.5583, 0.9558], ["Ti", 0.5664, 0.4629, 0.5202], ["O", 0.9094, 0.5207, 0.7058], ["O", 0.3061, 0.8733, 0.8638], ["O", 0.3096, 0.2939, 0.4678], ["O", 0.8771, 0.8056, 0.5396], ["Ti", 0.5882, 0.1138, 0.9141], ["O", 0.0519, 0.7294, 0.964], ["O", 0.3252, 0.7863, 0.6975], ["O", 0.1277, 0.7274, 0.6223], ["O", 0.0901, 0.9528, 0.6019], ["O", 0.1387, 0.6963, 0.8831], ["Sc", 0.1029, 0.0938, 0.6466], ["Sc", 0.7507, 0.9139, 0.6627], ["O", 0.218, 0.2954, 0.7924], ["O", 0.1516, 0.5374, 0.6587], ["O", 0.2993, 0.0815, 0.8296], ["O", 0.0242, 0.4068, 0.5655], ["Sc", 0.3642, 0.2475, 0.8383], ["O", 0.2705, 0.9401, 0.7528], ["O", 0.6756, 0.0886, 0.6481], ["Sc", 0.3229, 0.9791, 0.696], ["O", 0.5985, 0.8143, 0.6499], ["O", 0.2427, 0.924, 0.9459], ["O", 0.858, 0.9005, 0.6133], ["O", 0.0397, 0.3432, 0.8584], ["O", 0.2187, 0.1435, 0.697], ["O", 0.4435, 0.7866, 0.9615], ["O", 0.6675, 0.5812, 0.6943], ["Sc", 0.6201, 0.0501, 0.8142], ["O", 0.6754, 0.0846, 0.8694], ["O", 0.0108, 0.6039, 0.4625], ["O", 0.1395, 0.1234, 0.9824], ["Sc", 0.6385, 0.2248, 0.7443], ["Ti", 0.7426, 0.1886, 0.5151], ["Sc", 0.207, 0.7212, 0.9381], ["Sc", 0.9092, 0.3523, 0.7407], ["O", 0.9453, 0.1464, 0.6017], ["O", 0.5833, 0.9448, 0.473], ["O", 0.4232, 0.4114, 0.8182], ["O", 0.0655, 0.3419, 0.7035], ["O", 0.3937, 0.0783, 0.4836], ["O", 0.8861, 0.3993, 0.4397], ["O", 0.382, 0.7198, 0.6047], ["O", 0.8604, 0.2747, 0.5418], ["Ti", 0.5741, 0.6492, 0.6549], ["Sc", 0.7084, 0.8814, 0.5111], ["O", 0.812, 0.3704, 0.6223], ["O", 0.8415, 0.8959, 0.7153], ["O", 0.0262, 0.4566, 0.7746], ["O", 0.6781, 0.022, 0.9509], ["O", 0.4269, 0.0123, 0.6374], ["Ti", 0.0948, 0.2456, 0.8998], ["Sc", 0.0218, 0.8443, 0.6501], ["O", 0.337, 0.9227, 0.5561], ["O", 0.5301, 0.2758, 0.8824], ["O", 0.7321, 0.0822, 0.7673], ["O", 0.4862, 0.9356, 0.8027], ["O", 0.668, 0.601, 0.6147], ["Sc", 0.8795, 0.717, 0.7217], ["Sc", 0.2349, 0.0274, 0.5182], ["Sc", 0.4771, 0.8764, 0.5951], ["O", 0.405, 0.3835, 0.9809], ["O", 0.3198, 0.1844, 0.5479], ["Sc", 0.9795, 0.7737, 0.4873], ["O", 0.5833, 0.2395, 0.5194], ["O", 0.4925, 0.4994, 0.7422], ["O", 0.4237, 0.3908, 0.5449], ["O", 0.852, 0.7236, 0.6593], ["Sc", 0.1987, 0.8148, 0.5728], ["O", 0.7564, 0.2008, 0.4615], ["O", 0.5537, 0.2285, 0.9604], ["Sc", 0.7856, 0.7437, 0.5902], ["Ti", 0.4376, 0.4104, 0.6963], ["Ti", 0.2526, 0.696, 0.8476], ["O", 0.4877, 0.0859, 0.7108], ["Sc", 0.2543, 0.0377, 0.8922], ["O", 0.7084, 0.4275, 0.9529], ["Sc", 0.8861, 0.0731, 0.734], ["O", 0.0653, 0.7303, 0.7186], ["O", 0.902, 0.5803, 0.5948], ["O", 0.7252, 0.4714, 0.5374], ["Sc", 0.0994, 0.5507, 0.5972], ["O", 0.5274, 0.4364, 0.4657], ["O", 0.2667, 0.4572, 0.597], ["O", 0.4499, 0.03, 0.9058], ["O", 0.0161, 0.2887, 0.9491]]}, "structure_after_r2scan": {"lattice_angstrom": [[11.106, 0.0, 0.0], [0.0, 11.106, 0.0], [0.0, 0.0, 32.723]], "sites_fractional": [["Si", 0.0365, 0.0116, 0.4232], ["Ge", 0.2292, 0.231, 0.4223], ["Si", 0.9634, 0.5122, 0.43], ["Ge", 0.2386, 0.7576, 0.438], ["Si", 0.4323, 0.9946, 0.4555], ["Ge", 0.7842, 0.2852, 0.4183], ["Si", 0.5304, 0.5187, 0.4236], ["Ge", 0.7241, 0.7416, 0.4208], ["Si", 0.1125, 0.3886, 0.3858], ["Ge", 0.392, 0.1067, 0.3872], ["Si", 0.1364, 0.8714, 0.3819], ["Ge", 0.3742, 0.6347, 0.3895], ["Si", 0.6248, 0.3788, 0.3801], ["Ge", 0.8963, 0.1293, 0.383], ["Si", 0.6183, 0.8793, 0.3782], ["Ge", 0.8745, 0.634, 0.3779], ["Si", 0.0083, 0.2571, 0.3393], ["Ge", 0.2526, 0.0003, 0.34], ["Si", 0.0075, 0.7571, 0.3394], ["Ge", 0.2509, 0.5054, 0.3432], ["Si", 0.503, 0.2455, 0.3415], ["Ge", 0.7525, 0.0071, 0.3413], ["Si", 0.4976, 0.7465, 0.3405], ["Ge", 0.7475, 0.5026, 0.3377], ["Si", 0.1223, 0.125, 0.297], ["Ge", 0.3778, 0.375, 0.297], ["Si", 0.1223, 0.625, 0.297], ["Ge", 0.3778, 0.875, 0.297], ["Si", 0.6223, 0.125, 0.297], ["Ge", 0.8778, 0.375, 0.297], ["Si", 0.6223, 0.625, 0.297], ["Ge", 0.8778, 0.875, 0.297], ["Si", 0.0027, 0.0, 0.2545], ["Ge", 0.2472, 0.25, 0.2545], ["Si", 0.0027, 0.5, 0.2545], ["Ge", 0.2472, 0.75, 0.2545], ["Si", 0.5027, 0.0, 0.2545], ["Ge", 0.7472, 0.25, 0.2545], ["Si", 0.5027, 0.5, 0.2545], ["Ge", 0.7472, 0.75, 0.2545], ["Si", 0.1223, 0.375, 0.2121], ["Ge", 0.3778, 0.125, 0.2121], ["Si", 0.1223, 0.875, 0.2121], ["Ge", 0.3778, 0.625, 0.2121], ["Si", 0.6223, 0.375, 0.2121], ["Ge", 0.8778, 0.125, 0.2121], ["Si", 0.6223, 0.875, 0.2121], ["Ge", 0.8778, 0.625, 0.2121], ["Si", 0.0027, 0.25, 0.1697], ["Ge", 0.2472, 0.0, 0.1697], ["Si", 0.0027, 0.75, 0.1697], ["Ge", 0.2472, 0.5, 0.1697], ["Si", 0.5027, 0.25, 0.1697], ["Ge", 0.7472, 0.0, 0.1697], ["Si", 0.5027, 0.75, 0.1697], ["Ge", 0.7472, 0.5, 0.1697], ["Si", 0.1223, 0.125, 0.1273], ["Ge", 0.3778, 0.375, 0.1273], ["Si", 0.1223, 0.625, 0.1273], ["Ge", 0.3778, 0.875, 0.1273], ["Si", 0.6223, 0.125, 0.1273], ["Ge", 0.8778, 0.375, 0.1273], ["Si", 0.6223, 0.625, 0.1273], ["Ge", 0.8778, 0.875, 0.1273], ["Si", 0.9958, 0.0096, 0.0846], ["Ge", 0.251, 0.2426, 0.0841], ["Si", 0.0021, 0.4993, 0.0821], ["Ge", 0.2409, 0.7527, 0.0852], ["Si", 0.5038, 0.9977, 0.0834], ["Ge", 0.7514, 0.2463, 0.0837], ["Si", 0.5004, 0.501, 0.0881], ["Ge", 0.748, 0.7445, 0.0839], ["Si", 0.1248, 0.3653, 0.0414], ["Ge", 0.375, 0.1112, 0.0384], ["Si", 0.1068, 0.8761, 0.045], ["Ge", 0.374, 0.6222, 0.047], ["Si", 0.6157, 0.373, 0.0477], ["Ge", 0.8765, 0.1274, 0.035], ["Si", 0.6173, 0.865, 0.0415], ["Ge", 0.8726, 0.6204, 0.0375], ["Si", 0.0373, 0.2256, 0.9956], ["Ge", 0.2248, 0.9924, 0.9968], ["Si", 0.9695, 0.7796, 0.0012], ["Ge", 0.2747, 0.4761, 0.0032], ["Si", 0.4853, 0.2658, 0.0049], ["Ge", 0.7518, 0.9745, 0.9968], ["Si", 0.5048, 0.7223, 0.0026], ["Ge", 0.7107, 0.5067, 0.9997], ["Ti", 0.4783, 0.1498, 0.6604], ["Ti", 0.0977, 0.4219, 0.8185], ["O", 0.3913, 0.6838, 0.8128], ["O", 0.7034, 0.4052, 0.7703], ["Sc", 0.7948, 0.5622, 0.6565], ["Ti", 0.3921, 0.2608, 0.5074], ["O", 0.1842, 0.8037, 0.8022], ["O", 0.2447, 0.2472, 0.8943], ["O", 0.1363, 0.2497, 0.6069], ["Sc", 0.5738, 0.3978, 0.8372], ["O", 0.066, 0.1012, 0.8924], ["O", 0.6282, 0.6211, 0.4365], ["O", 0.0436, 0.136, 0.5335], ["O", 0.2667, 0.3938, 0.7218], ["O", 0.2314, 0.6223, 0.7472], ["O", 0.3887, 0.2744, 0.6301], ["Ti", 0.3401, 0.5518, 0.7886], ["Sc", 0.928, 0.9887, 0.5607], ["Ti", 0.1351, 0.2668, 0.7358], ["O", 0.9663, 0.9292, 0.4554], ["O", 0.7624, 0.6722, 0.7715], ["O", 0.1591, 0.6594, 0.5512], ["O", 0.0784, 0.9018, 0.5259], ["Sc", 0.5367, 0.4065, 0.9337], ["Sc", 0.4284, 0.8594, 0.9115], ["O", 0.3275, 0.8949, 0.4553], ["Sc", 0.7889, 0.2176, 0.6497], ["Ti", 0.3134, 0.949, 0.809], ["O", 0.5248, 0.2367, 0.803], ["O", 0.8969, 0.0871, 0.6745], ["O", 0.1143, 0.9601, 0.6782], ["O", 0.5213, 0.3236, 0.6961], ["O", 0.5633, 0.7886, 0.8793], ["Ti", 0.2849, 0.3191, 0.5924], ["Ti", 0.0016, 0.2532, 0.5681], ["O", 0.5956, 0.6187, 0.9854], ["O", 0.8671, 0.8677, 0.9816], ["O", 0.9821, 0.2068, 0.7573], ["O", 0.1981, 0.5543, 0.8264], ["O", 0.4135, 0.576, 0.6665], ["O", 0.5948, 0.5744, 0.8156], ["Ti", 0.8208, 0.4488, 0.5733], ["Sc", 0.2585, 0.6794, 0.6546], ["Ti", 0.6501, 0.5646, 0.7637], ["Ti", 0.5034, 0.6547, 0.8605], ["O", 0.7743, 0.2554, 0.7104], ["O", 0.7607, 0.0501, 0.5311], ["O", 0.3548, 0.6852, 0.8911], ["O", 0.4767, 0.6276, 0.527], ["Sc", 0.323, 0.595, 0.5582], ["O", 0.7767, 0.7847, 0.4694], ["O", 0.1355, 0.1061, 0.4467], ["Sc", 0.0797, 0.5388, 0.717], ["Ti", 0.1872, 0.7872, 0.745], ["O", 0.6065, 0.8476, 0.5644], ["O", 0.5539, 0.5203, 0.8874], ["O", 0.2442, 0.5365, 0.9555], ["Ti", 0.5392, 0.4858, 0.5208], ["O", 0.8866, 0.5388, 0.7088], ["O", 0.2904, 0.8878, 0.8649], ["O", 0.2943, 0.3062, 0.4653], ["O", 0.8525, 0.8207, 0.5411], ["Ti", 0.5838, 0.1165, 0.9168], ["O", 0.0651, 0.7245, 0.9705], ["O", 0.2889, 0.8032, 0.6967], ["O", 0.1027, 0.7459, 0.6229], ["O", 0.0591, 0.9716, 0.6037], ["O", 0.1199, 0.7119, 0.8886], ["Sc", 0.066, 0.1126, 0.6481], ["Sc", 0.7276, 0.9377, 0.6648], ["O", 0.1958, 0.3103, 0.7951], ["O", 0.1251, 0.5585, 0.6609], ["O", 0.2874, 0.0958, 0.8319], ["O", 0.995, 0.4246, 0.5675], ["Sc", 0.3497, 0.2623, 0.8426], ["O", 0.2523, 0.9529, 0.7544], ["O", 0.643, 0.1083, 0.651], ["Sc", 0.2888, 0.9947, 0.6964], ["O", 0.5759, 0.8357, 0.6521], ["O", 0.2482, 0.9311, 0.946], ["O", 0.8276, 0.9176, 0.6139], ["O", 0.0207, 0.3554, 0.8614], ["O", 0.1863, 0.1627, 0.6982], ["O", 0.42, 0.7743, 0.9664], ["O", 0.6512, 0.6144, 0.7014], ["Sc", 0.5966, 0.0706, 0.8159], ["O", 0.6643, 0.1016, 0.8699], ["O", 0.9886, 0.608, 0.4657], ["O", 0.1355, 0.1222, 0.9831], ["Sc", 0.6108, 0.252, 0.746], ["Ti", 0.7163, 0.2026, 0.5162], ["Sc", 0.215, 0.7037, 0.9414], ["Sc", 0.8834, 0.373, 0.742], ["O", 0.9154, 0.1674, 0.6041], ["O", 0.5626, 0.9546, 0.4709], ["O", 0.3995, 0.4309, 0.8236], ["O", 0.0366, 0.3592, 0.7043], ["O", 0.379, 0.0968, 0.4872], ["O", 0.8726, 0.4028, 0.4423], ["O", 0.3483, 0.7393, 0.6018], ["O", 0.8281, 0.2936, 0.5447], ["Ti", 0.5551, 0.6736, 0.661], ["Sc", 0.6855, 0.8933, 0.5106], ["O", 0.784, 0.393, 0.6255], ["O", 0.8079, 0.9139, 0.7196], ["O", 0.0049, 0.4678, 0.7767], ["O", 0.6714, 0.0159, 0.9515], ["O", 0.3965, 0.0199, 0.6383], ["Ti", 0.0783, 0.2555, 0.9018], ["Sc", 0.9939, 0.8591, 0.6501], ["O", 0.3074, 0.9461, 0.5564], ["O", 0.5109, 0.2901, 0.8846], ["O", 0.7014, 0.107, 0.768], ["O", 0.4702, 0.9483, 0.8036], ["O", 0.6455, 0.622, 0.6205], ["Sc", 0.8532, 0.7368, 0.7254], ["Sc", 0.2049, 0.0454, 0.5159], ["Sc", 0.4473, 0.8923, 0.5934], ["O", 0.4017, 0.3778, 0.9851], ["O", 0.2834, 0.2106, 0.5457], ["Sc", 0.9618, 0.7816, 0.4894], ["O", 0.5595, 0.2526, 0.5225], ["O", 0.4688, 0.5197, 0.7484], ["O", 0.3991, 0.4117, 0.5445], ["O", 0.835, 0.7447, 0.6625], ["Sc", 0.1718, 0.835, 0.5732], ["O", 0.7345, 0.2105, 0.463], ["O", 0.554, 0.2296, 0.9626], ["Sc", 0.7563, 0.7627, 0.5909], ["Ti", 0.4092, 0.4405, 0.7028], ["Ti", 0.2263, 0.7178, 0.8512], ["O", 0.4446, 0.1053, 0.7104], ["Sc", 0.2376, 0.0498, 0.8942], ["O", 0.7023, 0.4311, 0.9527], ["Sc", 0.8555, 0.0922, 0.7356], ["O", 0.0378, 0.7447, 0.7244], ["O", 0.8762, 0.5992, 0.5976], ["O", 0.6936, 0.4967, 0.5425], ["Sc", 0.0713, 0.5694, 0.5982], ["O", 0.5095, 0.4451, 0.4669], ["O", 0.2425, 0.4807, 0.5977], ["O", 0.4413, 0.0423, 0.9076], ["O", 0.0088, 0.2918, 0.9526]]}, "definitions": "The barrier for holes is the channel's valence edge less the insulator's, and that for electrons is the insulator's conduction edge less the channel's. By our own rule, the glass's valence edge passes over one filled level for every 20 anions, which in oxides usually puts it 0.2 to 0.7 eV under the highest, and with nitrogen can put it further. Its conduction edge passes over up to as many empty levels that are spread over fewer than ten atoms.", "run_times": ["r²SCAN and HSE06 on the channel's crystal in our DFT code (8 atoms): 40 s on 16 vCPUs (AMD EPYC).", "melt, quench and vibrations of the glass with PET-MAD, 6 runs (108 atoms): 1,281 to 2,616 s each on 4 vCPUs (AMD EPYC, Intel Xeon).", "r²SCAN relaxation of the glass in our DFT code, 6 runs (108 atoms): 129 to 663 s each on 16 vCPUs (AMD EPYC, Intel Xeon).", "levels of the glass in our DFT code, once with HSE06 and twice with dielectric-dependent PBE0, 6 runs (108 atoms): 391 to 522 s each on 16 vCPUs (AMD EPYC, Intel Xeon).", "melt and quench of the insulator on the channel with PET-MAD, 10 runs (231 atoms): 591 to 1,131 s each on 16 vCPUs (AMD EPYC, Intel Xeon).", "r²SCAN relaxation of the stack in our DFT code, 10 runs (231 atoms): 208 to 783 s each on 16 vCPUs (AMD EPYC, Intel Xeon)."]}